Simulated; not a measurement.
{"formula": "Rb4K2Fe2O5", "space_group": "C2/m", "property": "lattice thermal conductivity", "of": {"temperature_K": 600}, "method": {"name": "the phonons' Boltzmann equation with three-phonon, four-phonon and isotope scattering but none by spins, and wave-like tunnelling between branches, on forces from r²SCAN+U", "program": "The DFT code, phono3py 4.13 and FourPhonon 1.3, with our own scripts for the force constants", "known_error": "In our tests near 300 K, some in PBEsol, crystals that were too anharmonic for this method or had imaginary modes came out at 0.3 to 4 times the measured value."}, "notes": ["Rb and K are ordered here on sites with like surroundings, over which a real sample may mix them at random. The conductivity is the ordered model's. Scattering by disorder is left out, so the disordered alloy's may be several times lower, above all where it mixes unlike masses.", "The forces are those of the antiferromagnetic state that was calculated, at 0 K. Heat that the spins carry is left out, and so is their scattering of phonons. That scattering would lower the lattice's part, above all where the spins are disordered. In our test at 300 K, MnF₂, MnO and MnTe, and NiO and Fe₂O₃ with a U, came out at 0.7 to 1.4 times their measured conductivities, but Cr₂O₃ at 3.4 times.", "An element's sites are numbered in the order in which the structure lists them.", "Wavevectors q are in the reciprocal axes of the conventional cell.", "The remaining notes are on the crystal's structure and ground state.", "In our tests on oxides, the gap in r²SCAN with a U missed measured ones by 0.5 eV on average, and was about as often too wide as too narrow.", "r²SCAN+U can choose the wrong magnetic order, or give one to a crystal that really has none."], "caution": "Some of these results are doubtful; see the notes after them.", "values": {"conductivity_W_per_m_K": null}, "structure": {"cell": {"a": 6.903, "b": 11.776, "c": 6.854, "beta": 90.56}, "sites": [["Rb", "4g", 0, 0.2421, 0], ["Rb", "4i", 0.3336, 0, 0.6815], ["K", "4h", 0, 0.2213, 0.5], ["Fe", "4i", 0.1978, 0, 0.195], ["O", "2a", 0, 0, 0], ["O", "8j", 0.2048, 0.3626, 0.712]], "relaxed_in": "r²SCAN+U (U = 2.5 eV on Fe)", "starting_structure": "a calculated one from the Open Quantum Materials Database"}, "ground_state": {"method": "r²SCAN+U", "program": "dft", "energy_above_hull_meV_per_atom": 0, "magnetic_order": "antiferromagnetic"}, "notes_on_the_results": {"notes": ["The conductivity isn't settled, since in displacements as large as thermal motion's at 600 K the cubic forces are 37.4% of the harmonic ones, and we trust force constants of the lattice at rest only up to 30%. The fitted force constants give no imaginary phonon.", "Its phonons' widths are on average 70.5% of their frequencies, counting none as over 100%, where we trust this perturbation theory only up to 8%. Without four-phonon scattering, whose calculated rates are unsure once they are so high, the mean width would be 32.8%. The solution itself came to 0.26 W/(m K), as a mean over directions. That and the figures below may be far off, and count as no values. In our tests, crystals that were too anharmonic mostly came out at 0.4 to 0.9 times their measured conductivities, but CuI at 4 times. The force constants were fitted to the forces in 54 randomly displaced supercells, with Born charges found by perturbation theory with PBEsol+U, on the crystal as relaxed in that, with a U of 3.5 eV on Fe.", "By direction, the solution came to 0.23 W/(m K) along a, 0.33 along b and 0.21 along c, and its principal values are 0.14, 0.30 and 0.33. The lowest lies 42° from c.", "The heat capacity is 1.87 MJ/(m³ K). In displacements as large as classical thermal motion's, the cubic forces are 37% of the harmonic ones. The strongest bonds set that figure, which says little of a loosely held atom. Over all the modes, most of which carry little heat, the phonons' widths are on average 70.5% of their frequencies, and would be 32.8% without four-phonon scattering. Four-phonon collisions make 63% of the scattering of those that carry the heat.", "Half of the heat is carried by phonons below 122 cm⁻¹, and nine tenths below 605, in a spectrum that reaches 699 and whose widest gap runs from 292 to 567. Half is carried by free paths of over 0.12 nm, in modes that hold 5.2% of the heat capacity. Half is carried by phonons that are faster than 1.3 km/s, and half by those that live longer than 0.11 ps. These medians follow whichever modes still carry the heat, so more scattering can raise them. Those figures are of the mean over directions. In the worst one, half of the heat is carried by modes that hold 2.3% of the heat capacity, and the carriers' velocities have a median component that way of 0.80 km/s, and their lifetimes a median of 0.12 ps. In the best, those are 1.5%, 1.2 km/s and 0.10 ps.", "By frequency, in steps of 100 cm⁻¹ from zero, the shares of the heat are 40, 25, 16, 0, 0, 7 and 12%. By branch, counted from the lowest at each wavevector, the first 6 carry 4, 18, 2, 1, 2 and 2%, and the other 33 together 71%.", "These are the 8 modes with the largest shares of the heat on this mesh of 630 wavevectors, each with its number of equivalent wavevectors, its frequency, speed and lifetime, and their joint share: branch 2 at q = (0, 1/5, 0), ×2, 13 cm⁻¹, 2.2 km/s, 3.5 ps, 5.5%; branch 2 at q = (1/7, 0, 1/9), ×2, 21 cm⁻¹, 2.4 km/s, 1.4 ps, 2.4%; branch 38 at q = (0, 1/5, 1/9), ×4, 620 cm⁻¹, 5.6 km/s, 0.18 ps, 1.9%; branch 2 at q = (0, 1/5, 1/9), ×4, 18 cm⁻¹, 2.2 km/s, 0.72 ps, 1.9%; branch 2 at q = (1/7, 0, −1/9), ×2, 17 cm⁻¹, 2.2 km/s, 1.3 ps, 1.9%; branch 2 at q = (2/7, 0, 0), ×2, 27 cm⁻¹, 2.2 km/s, 1.6 ps, 1.8%; branch 1 at q = (1/7, 0, −1/9), ×2, 11 cm⁻¹, 1.5 km/s, 2.3 ps, 1.6%; branch 1 at q = (0, 1/5, 0), ×2, 7 cm⁻¹, 1.2 km/s, 2.2 ps, 1.1%. The modes nearest Γ also stand for the longer waves that the mesh misses, so their shares, and those of the lowest frequencies, depend on the mesh. The four-phonon rates are sampled at random, so the lifetime and share of a mode that is scattered mostly that way can be far off.", "It would be 58% higher without four-phonon scattering, the same with one isotope of each element, and the same by relaxation times. Tunnelling between modes gives 90% of it, or 0.23 W/(m K), which is left out of the shares of the heat above. In grains of 100 nm, whose walls scatter every phonon, it is 0.26 W/(m K), or 100% as much. That includes 0.23 W/(m K) of tunnelling, which was calculated again with the walls' scattering added to the modes' widths. Of the heat in those grains, tunnelling aside, half is carried below 123 cm⁻¹ and nine tenths below 605, and the lowest three branches carry 23%. With tunnelling, the conductivity within such a grain is 0.23 W/(m K) along a, 0.33 along b and 0.21 along c. Tunnelling isn't calculated again for the mean values without four-phonon scattering and with one isotope of each element, but is held at 0.23 W/(m K).", "By the fitted force constants, the lowest optical mode at Γ is 42 cm⁻¹, with 75% of its kinetic energy on O (73% on O1), 12% on Rb and 11% on Fe; and the lowest mode of the waves that double the cell, at q = (1/2, 1/2, 0), is 9 cm⁻¹, with 62% of its kinetic energy on O (59% on O1), 22% on Rb (18% on Rb2) and 15% on Fe. Under 40 cm⁻¹ the fit can be off by tens of cm⁻¹, and can hide a weak instability. A mode can be low because its atoms are heavy, so these shares needn't show which atom is held most loosely.", "At 600 K its phonons are strongly damped. Heat then also shifts their frequencies, which is left out, and can change the value by a third or more.", "In its harmonic spectrum, by frozen waves, a mode at Γ or on the zone's boundary is too soft, beside the calculation's noise, to be sure of its frequency or that it's real."]}, "run_times": {"this_property": ["Drawing of randomly displaced supercells: 2 s on 4 vCPUs (AMD EPYC).", "r²SCAN+U single point, 58 runs (spin-polarised): from 19 s (78 atoms, 2 k-points) to 3.7 min (130 atoms, 6 k-points) on 16 vCPUs (AMD EPYC), summing to 53 min.", "PBEsol+U single point, 2 runs (26 atoms, 16 k-points, spin-polarised): 22 to 25 s each on 4 vCPUs (AMD EPYC).", "PBEsol+U single point (26 atoms, 72 k-points, spin-polarised): 21 s on 16 vCPUs (AMD EPYC).", "PBEsol+U search for the lowest filling of the orbitals (26 atoms, 6 k-points, spin-polarised, light settings): 11 s on 4 vCPUs (AMD EPYC).", "PBEsol+U relaxation (26 atoms, 16 k-points, spin-polarised, 5 steps): 15 s on 16 vCPUs (AMD EPYC).", "PBEsol+U single point with band energies, 2 runs (26 atoms, 72 k-points, spin-polarised): 18 s (bands at 5 k-points) and 38 s (bands at 74 k-points) on 16 vCPUs (AMD EPYC).", "PBEsol+U DFPT permittivity and Born charges with their ground state (26 atoms, 36 k-points, further k-points of its own for the field's response, spin-polarised): 1.8 min on 16 vCPUs (AMD EPYC).", "phono3py and FourPhonon, phonon Boltzmann transport with three-phonon scattering and randomly sampled four-phonon processes, after a fit of force constants to given forces (13 atoms, 630 three-phonon q-points): 6.0 min on 16 vCPUs (AMD EPYC).", "Together these used 17 vCPU-hours."]}}